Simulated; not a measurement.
{"formula": "C14H11N2NdO11", "space_group": "P-1", "property": "orbital make-up of the electronic states", "method": {"name": "r²SCAN+rVV10, with Löwdin's projections of the states", "program": "our DFT code", "known_error": "In our tests on 61 crystals, our DFT code and VASP agreed within 0.05 eV on a centre and 1 point on a share nine times in ten, but another choice of orbitals often changes a share by 10 to 60% of itself, and typically moves a centre by 0.1 eV, or by 0.3 for an early metal's d and 0.7 for a metal's p."}, "notes": ["Our DFT code projects the states on free atoms' orbitals, made orthogonal by Löwdin's method, and our own script averages over energy, so counts and shares are approximate.", "A shell's centre is the mean energy of the middle 80% of its filled states, over all its element's atoms, and its marks are the means around their 10% and 90% points. Its count includes its share of the bonds, so a formally empty shell has one too.", "Energies are from the valence-band top, and states are counted down to −12 eV. A shell may have gaps between its marks, so its centre is a mean and needn't be a level. Weight in a distant band can pull a mark far out, and the centre too.", "The shares of the highest filled and the lowest empty state are means over any states that are degenerate with them. Those within 0.3 eV can differ, since a flatter band nearby can outweigh that state.", "The rest of the states lies in shells that aren't named, such as most elements' outer s, or in no orbital, as between the atoms. Most metals' empty p shells aren't projected on, so their neighbours' counts and shares take in part of that weight.", "The d shell of Nd is wide enough to take in part of the neighbours' states, so its weight in the filled states can be too high.", "The remaining notes are on the crystal's structure and ground state.", "Nd is calculated as trivalent, with its 4f electrons held in the core, so their moment and levels are left out. Its PAW file is pslibrary's, regenerated with an added f projector that was set by agreement with VASP.", "The gap in r²SCAN+rVV10 is usually too narrow, but the 4f levels that are left out, above all Pr's and Tb's, can really lie inside a wide gap, and make the real one narrower still."], "caution": "Some of these results are doubtful; see the notes after them.", "values": {"filled_shells": {"N 2p": {"electrons_per_atom": 3.5, "centre_eV": -3.72, "lower_mark_eV": -9.2, "upper_mark_eV": -0.9}, "H 1s": {"electrons_per_atom": 0.5, "centre_eV": -6.21, "lower_mark_eV": -9.3, "upper_mark_eV": -3.4}, "Nd 5d": {"electrons_per_atom": 1.2, "centre_eV": -3.2, "lower_mark_eV": -6.9, "upper_mark_eV": -0.7}, "C 2p": {"electrons_per_atom": 2.5, "centre_eV": -5.1, "lower_mark_eV": -10.1, "upper_mark_eV": -1.0}, "O 2p": {"electrons_per_atom": 4.8, "centre_eV": -3.07, "lower_mark_eV": -7.1, "upper_mark_eV": -0.4}}, "shares_within_0.3_eV_of_the_valence_band_top_percent": {"O 2p": 66, "C 2p": 26, "N 2p": 4, "Nd 5d": 1, "the rest": 3}, "shares_within_0.3_eV_of_the_conduction_band_bottom_percent": {"C 2p": 78, "O 2p": 12, "N 2p": 6, "Nd 5d": 1, "the rest": 3}, "shares_of_the_highest_filled_state_percent": {"O 2p": 46, "C 2p": 44, "N 2p": 5, "the rest": 3}, "shares_of_the_lowest_empty_state_percent": {"C 2p": 79, "O 2p": 13, "N 2p": 4, "Nd 5d": 1, "the rest": 3}}, "structure": {"cell": {"a": 9.017, "b": 9.281, "c": 9.221, "alpha": 85.65, "beta": 90.58, "gamma": 84.86}, "sites": [["N", "2i", 0.1231, 0.1652, 0.1677], ["N", "2i", 0.1355, 0.8784, 0.7199], ["H", "2i", 0.0139, 0.6609, 0.5266], ["H", "2i", 0.1332, 0.4024, 0.4149], ["H", "2i", 0.3025, 0.2428, 0.6766], ["H", "2i", 0.3167, 0.5058, 0.5383], ["H", "2i", 0.3218, 0.5844, 0.3327], ["H", "2i", 0.3274, 0.6763, 0.0656], ["H", "2i", 0.403, 0.3849, 0.4465], ["H", "2i", 0.4232, 0.6532, 0.9306], ["H", "2i", 0.4349, 0.0231, 0.5799], ["H", "2i", 0.4582, 0.8805, 0.1882], ["H", "2i", 0.4901, 0.1394, 0.1048], ["Nd", "2i", 0.0948, 0.6282, 0.8526], ["C", "2i", 0.057, 0.2641, 0.8246], ["C", "2i", 0.0542, 0.9984, 0.7556], ["C", "2i", 0.1029, 0.0273, 0.2099], ["C", "2i", 0.1183, 0.1315, 0.7526], ["C", "2i", 0.2207, 0.7769, 0.3044], ["C", "2i", 0.2261, 0.9225, 0.2259], ["C", "2i", 0.2555, 0.1392, 0.6858], ["C", "2i", 0.2585, 0.2046, 0.1359], ["C", "2i", 0.2719, 0.3644, 0.1], ["C", "2i", 0.2697, 0.886, 0.6621], ["C", "2i", 0.3299, 0.0173, 0.6341], ["C", "2i", 0.3528, 0.7445, 0.6274], ["C", "2i", 0.3645, 0.9621, 0.1812], ["C", "2i", 0.3826, 0.1048, 0.1357], ["O", "2i", 0.0369, 0.3716, 0.3862], ["O", "2i", 0.0402, 0.7508, 0.08], ["O", "2i", 0.1143, 0.3795, 0.7872], ["O", "2i", 0.1353, 0.7565, 0.4042], ["O", "2i", 0.1492, 0.445, 0.0764], ["O", "2i", 0.2981, 0.6286, 0.6743], ["O", "2i", 0.3156, 0.4592, 0.4456], ["O", "2i", 0.322, 0.678, 0.2638], ["O", "2i", 0.3274, 0.7003, 0.9609], ["O", "2i", 0.3967, 0.409, 0.0961], ["O", "2i", 0.4678, 0.752, 0.5546]], "relaxed_in": "r²SCAN+rVV10", "starting_structure": "a measured one from the Crystallography Open Database"}, "ground_state": {"method": "r²SCAN+rVV10", "program": "our DFT code", "energy_above_hull_meV_per_atom": 161, "magnetic_order_without_4f_moments": "none"}, "notes_on_the_results": {"notes": ["What a shell has below the lowest energy that is counted, as in the 2s bands of N, O and F, is left out, so its count can be short. That limit may run through a band here, so the marks and centres of C 2p may depend on it.", "The remaining notes are on the crystal's structure and ground state.", "The crystal's relaxation moved far from the starting structure.", "Its volume ends 5% smaller than in the measured structure from which it began. The calculation leaves out thermal and zero-point expansion."]}, "run_times": {"this_property": ["Our DFT code, r²SCAN+rVV10 single point with density of states (78 atoms, 3×3×3 k-mesh, 252-point k-mesh for the density of states): 4.5 min on 16 vCPUs (AMD EPYC)."]}}